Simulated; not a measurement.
{"material": "amorphous SiO₂/largely crystalline HfO₂ with an oxide layer of 50% Hg and 50% Sc", "family": "dipole layers between amorphous silica and largely crystalline hafnia", "design": {"dopant": "Sc", "codopant": "Hg", "share": 50}, "added_cations_1e14_per_cm2": {"Hg": 3.63, "Sc": 3.63}, "method": "Learned potentials made this structure. NEP89 quenched the two films, and PET-MAD relaxed them, and then, with every mass set to 25 u, melted the middle of the stack at 5000 K, held it at 3200 K for 4.5 ps, cooled it to 1400 K in 9 ps and then to 100 K, and relaxed it. r²SCAN at 500 eV (PAW, Γ point, dipole correction) then relaxed it for up to 12 steps, towards 0.12 eV/Å. Atoms tagged 0 stayed where the potentials put them, and those tagged 2 moved as one body. The undoped stacks' and crystalline oxides' values were calculated beforehand in the DFT code, with the same PAW files. A threshold shift is the vacuum step of a blank, which is the same stack with a layer of HfO₂, less this stack's.", "check_against_measurements": "This method missed its check: for six elements, differences between mean shifts were 0.32 V off, where 0.25 was allowed and predicting no change gives 0.44. That supports a large change's direction, and not its size. The other quantities are unchecked. No measured shift was compared for Hg. Measured with Sc alone, in other stacks: −0.05 V for a whole film of its oxide, with fixed charge taken out (Adachi et al., ECS Transactions 11(4), 157, 2007).", "limits": "There is no silicon channel, gate metal or fixed charge, and the layer was put at the interface by hand. The potentials have no explicit long-range electrostatics. PET-MAD's energies favour large dipoles more than r²SCAN's do, so it probably exaggerates differences between layers. The slab's free faces can set its gap. The melt's height is fixed by an assumed volume for each oxide, which the added thickness mostly repeats.", "note": "This is one small glass. Its step scatters from glass to glass by 0.6 to 1.2 V, depending on the layer, so only the mean of many is a prediction. A state's shares are as the DFT code divides it among the atoms, and another division would give other shares.", "zero_of_the_shifts": "The blank only adds HfO₂ to HfO₂, which should shift nothing, yet its vacuum step lies 0.26 ± 0.05 V from that of the stack with no layer, for an unknown cause. So the zero of these shifts is unsure by about that much, and those from the blank were mostly more negative than the measured ones.", "left_out_of_the_mean_because": "the gap was under 0.2 eV", "r2SCAN": {"vacuum_step_hafnia_less_silica_eV": 0.44, "slab_gap_eV": 0.118, "highest_filled_state_shares": {"O": 0.95, "Si": 0.0, "Hf": 0.05, "Sc": 0.0, "Hg": 0.0}, "lowest_empty_state_shares": {"O": 0.46, "Si": 0.02, "Hf": 0.02, "Sc": 0.0, "Hg": 0.5}, "threshold_shift_V": -2.029, "largest_force_left_eV_per_angstrom": 0.504, "dopants": {"Hg": {"effective_coordination_number": 2.59, "oxygen_bond_angstrom": 2.105, "share_of_its_oxygens_on_Si": 0.83, "share_of_its_oxygens_on_Hf": 0.5}, "Sc": {"effective_coordination_number": 4.55, "oxygen_bond_angstrom": 2.067, "share_of_its_oxygens_on_Si": 0.17, "share_of_its_oxygens_on_Hf": 0.94}}, "Si_O_Si_bridges": 40, "oxygens_on_one_Si": 17, "O_O_bonds": 0}, "structure_from_the_learned_potentials": {"cell_angstrom": [10.5, 10.5, 29.0], "elements": "O Si O O Si O O O O O O O Si Si O O Si Si O O Si O O O O O O Si Si O Si Si O Si Si Si O Si O O O Si Si O O O O O Si Si O O Si Si O O O O O O Si O O O O Si O O O O Si O O O O Hf O O Hf O O O O O O O Hf O O O O O O Hf O O O O Hf O O O Hf Hf O O Hf Hf O O O O O O O O Hf O Hf O Hf Hf O Hf O Hf O Hf O Hf Hf O Hf O O Hf O Hf Hf O O Hf O Hf O O O O Sc Sc O Sc Hg Hg O O Hg O O O Sc Hg", "tags": "111010100010011100000100100111111011000101011111000100100001010010110010122222112211112221212122112212111122211111121222122221212111212122211211111111111111111111", "positions_angstrom": [[2.219, 5.84, 9.889], [2.416, 8.624, 12.338], [10.454, 1.659, 10.576], [10.174, 3.996, 5.276], [6.576, 2.702, 11.633], [6.128, 1.006, 5.754], [5.884, 1.904, 10.318], [4.032, 7.667, 8.377], [0.287, 7.834, 7.592], [8.171, 8.088, 7.941], [6.117, 1.891, 12.932], [9.475, 1.37, 5.667], [5.433, 10.312, 6.648], [3.002, 4.525, 9.522], [9.814, 8.496, 9.934], [8.692, 0.078, 11.886], [9.619, 8.668, 8.342], [2.504, 10.096, 6.91], [2.319, 4.42, 5.654], [2.261, 8.677, 6.108], [0.765, 8.012, 6.047], [7.069, 6.889, 10.075], [1.303, 0.606, 6.537], [10.314, 9.224, 5.437], [6.627, 9.006, 12.472], [5.412, 8.695, 6.331], [7.575, 3.194, 5.578], [0.052, 4.303, 13.597], [5.256, 8.392, 11.853], [4.438, 4.673, 10.237], [5.288, 6.373, 16.003], [8.888, 1.265, 10.833], [10.175, 4.193, 9.872], [4.936, 7.294, 7.073], [4.868, 5.156, 11.722], [0.624, 3.147, 10.679], [6.409, 2.52, 7.88], [6.594, 1.3, 8.941], [6.242, 6.45, 7.52], [2.109, 3.201, 10.009], [8.523, 5.543, 8.5], [8.054, 9.651, 13.08], [10.264, 0.127, 6.321], [8.095, 0.953, 9.444], [0.593, 3.635, 12.192], [1.678, 7.246, 12.685], [4.106, 2.686, 14.905], [3.974, 8.86, 12.776], [9.132, 2.937, 5.984], [0.816, 5.0, 5.908], [6.099, 10.469, 8.131], [2.448, 8.648, 10.671], [6.217, 2.586, 6.255], [9.75, 4.507, 8.374], [1.121, 5.345, 14.394], [9.269, 3.171, 7.588], [0.504, 5.069, 7.506], [4.152, 6.164, 6.197], [0.719, 6.55, 5.344], [4.891, 9.05, 10.354], [3.755, 4.588, 6.427], [5.176, 6.753, 11.885], [2.544, 9.824, 8.502], [3.454, 4.271, 7.991], [9.086, 8.437, 13.363], [7.463, 6.754, 8.513], [6.279, 4.294, 11.845], [8.182, 2.622, 11.411], [3.888, 0.28, 6.507], [4.923, 3.544, 5.929], [3.515, 8.81, 9.452], [9.679, 10.195, 7.784], [3.631, 0.53, 20.039], [2.673, 2.387, 21.704], [10.448, 2.379, 21.899], [4.077, 7.628, 22.194], [2.706, 0.63, 23.655], [7.957, 0.631, 23.655], [8.386, 4.975, 15.861], [4.069, 7.71, 19.978], [10.441, 5.875, 21.903], [7.951, 4.13, 23.67], [3.516, 4.201, 20.054], [9.734, 9.461, 17.084], [1.211, 2.329, 18.593], [3.289, 9.584, 17.711], [9.324, 4.126, 22.194], [2.701, 4.127, 23.665], [0.267, 0.624, 23.714], [1.306, 7.924, 15.664], [2.665, 5.873, 21.707], [9.654, 6.505, 15.653], [7.915, 5.873, 21.709], [9.223, 2.399, 19.082], [7.924, 2.389, 21.709], [10.448, 9.374, 21.895], [2.239, 4.158, 16.531], [0.915, 9.228, 18.959], [1.415, 2.378, 23.286], [7.954, 7.626, 23.66], [2.253, 6.435, 18.196], [5.513, 7.633, 23.724], [0.123, 7.364, 14.041], [5.875, 1.965, 14.913], [9.252, 4.169, 20.051], [9.792, 5.755, 12.87], [4.077, 4.13, 22.194], [6.666, 2.381, 23.291], [5.194, 9.378, 21.902], [6.025, 5.043, 19.565], [7.331, 2.331, 18.797], [10.198, 4.325, 16.996], [6.831, 3.267, 16.013], [4.452, 2.556, 18.126], [7.403, 9.682, 18.131], [0.263, 7.627, 23.719], [3.919, 5.881, 19.053], [5.517, 0.63, 23.717], [9.329, 7.624, 22.191], [5.51, 4.13, 23.723], [1.296, 9.464, 16.876], [4.083, 0.632, 22.19], [2.702, 7.626, 23.662], [6.661, 5.879, 23.294], [5.198, 2.382, 21.901], [6.138, 3.693, 18.028], [5.191, 5.881, 21.908], [9.172, 9.307, 19.064], [2.672, 9.377, 21.706], [2.783, 9.236, 19.611], [0.806, 2.68, 16.591], [9.246, 3.788, 14.405], [1.414, 9.374, 23.286], [6.021, 0.44, 16.181], [7.924, 9.377, 21.707], [3.017, 2.382, 19.419], [0.26, 4.125, 23.72], [9.334, 0.626, 22.189], [6.664, 9.378, 23.288], [9.405, 0.602, 19.992], [5.339, 7.883, 16.587], [1.41, 5.874, 23.291], [8.998, 7.53, 19.901], [3.058, 4.363, 14.596], [1.202, 2.962, 14.448], [4.928, 5.416, 17.327], [3.773, 4.582, 12.73], [4.015, 6.03, 15.062], [1.054, 5.828, 16.669], [7.971, 5.695, 19.628], [1.345, 0.714, 16.059], [8.219, 0.218, 16.444], [0.647, 6.996, 10.193], [8.33, 6.231, 11.52], [7.92, 0.039, 14.437], [6.696, 5.966, 15.324], [3.524, 1.394, 11.662], [7.791, 5.027, 17.758], [1.38, 9.64, 13.059], [9.412, 1.752, 17.128], [5.417, 9.579, 17.427], [1.486, 1.098, 13.599]]}, "structure_after_r2SCAN": {"cell_angstrom": [10.5, 10.5, 29.0], "elements": "O Si O O Si O O O O O O O Si Si O O Si Si O O Si O O O O O O Si Si O Si Si O Si Si Si O Si O O O Si Si O O O O O Si Si O O Si Si O O O O O O Si O O O O Si O O O O Si O O O O Hf O O Hf O O O O O O O Hf O O O O O O Hf O O O O Hf O O O Hf Hf O O Hf Hf O O O O O O O O Hf O Hf O Hf Hf O Hf O Hf O Hf O Hf Hf O Hf O O Hf O Hf Hf O O Hf O Hf O O O O Sc Sc O Sc Hg Hg O O Hg O O O Sc Hg", "tags": "111010100010011100000100100111111011000101011111000100100001010010110010122222112211112221212122112212111122211111121222122221212111212122211211111111111111111111", "positions_angstrom": [[2.072, 5.682, 9.921], [2.289, 8.665, 12.255], [10.39, 1.628, 10.68], [10.174, 3.996, 5.276], [6.472, 2.68, 11.586], [6.128, 1.006, 5.754], [5.824, 1.943, 10.25], [4.032, 7.667, 8.377], [0.287, 7.834, 7.592], [8.171, 8.088, 7.941], [5.752, 1.814, 12.751], [9.475, 1.37, 5.667], [5.433, 10.312, 6.648], [2.968, 4.464, 9.52], [9.814, 8.509, 9.935], [8.585, 0.039, 11.951], [9.619, 8.668, 8.342], [2.504, 10.096, 6.91], [2.319, 4.42, 5.654], [2.261, 8.677, 6.108], [0.765, 8.012, 6.047], [7.011, 6.874, 10.062], [1.303, 0.606, 6.537], [10.314, 9.224, 5.437], [6.498, 8.976, 12.506], [5.412, 8.695, 6.331], [7.575, 3.194, 5.578], [-0.104, 4.244, 13.589], [5.132, 8.382, 11.87], [4.384, 4.65, 10.261], [5.066, 6.184, 16.009], [8.822, 1.226, 10.909], [10.181, 4.119, 9.853], [4.936, 7.294, 7.073], [4.801, 5.144, 11.744], [0.592, 3.1, 10.71], [6.409, 2.52, 7.88], [6.594, 1.3, 8.941], [6.242, 6.45, 7.52], [2.151, 3.079, 10.133], [8.523, 5.543, 8.5], [7.845, 9.706, 13.158], [10.264, 0.127, 6.321], [8.075, 0.95, 9.492], [0.576, 3.658, 12.199], [1.386, 7.442, 12.745], [3.864, 2.459, 14.61], [3.836, 8.835, 12.772], [9.132, 2.937, 5.984], [0.816, 5.0, 5.908], [6.099, 10.469, 8.131], [2.426, 8.452, 10.606], [6.217, 2.586, 6.255], [9.75, 4.507, 8.374], [0.966, 5.276, 14.396], [9.269, 3.171, 7.588], [0.504, 5.069, 7.506], [4.152, 6.164, 6.197], [0.719, 6.55, 5.344], [4.827, 9.062, 10.378], [3.755, 4.588, 6.427], [5.074, 6.732, 11.907], [2.544, 9.824, 8.502], [3.454, 4.271, 7.991], [8.911, 8.579, 13.614], [7.463, 6.754, 8.513], [6.2, 4.267, 11.878], [8.08, 2.558, 11.515], [3.888, 0.28, 6.507], [4.923, 3.544, 5.929], [3.49, 8.79, 9.433], [9.679, 10.195, 7.784], [3.371, 0.126, 19.93], [2.356, 2.031, 21.616], [10.13, 2.023, 21.811], [3.76, 7.273, 22.106], [2.388, 0.274, 23.567], [7.64, 0.275, 23.567], [8.142, 4.738, 15.819], [3.813, 7.391, 19.884], [10.124, 5.52, 21.815], [7.634, 3.774, 23.582], [3.222, 3.855, 19.962], [9.364, 9.342, 17.042], [1.022, 1.996, 18.517], [2.903, 9.342, 17.639], [9.007, 3.77, 22.106], [2.384, 3.772, 23.576], [-0.05, 0.268, 23.626], [1.01, 7.814, 15.679], [2.348, 5.517, 21.619], [9.351, 6.331, 15.631], [7.598, 5.518, 21.621], [8.781, 2.066, 19.152], [7.607, 2.034, 21.62], [10.131, 9.018, 21.807], [2.048, 4.0, 16.556], [0.552, 8.937, 18.89], [1.098, 2.022, 23.198], [7.637, 7.271, 23.572], [1.981, 6.254, 18.206], [5.196, 7.278, 23.636], [-0.173, 7.263, 14.119], [5.688, 1.6, 14.835], [8.909, 3.858, 19.969], [9.649, 5.699, 12.848], [3.76, 3.774, 22.106], [6.349, 2.026, 23.203], [4.877, 9.022, 21.814], [5.693, 4.689, 19.449], [6.953, 1.898, 18.611], [9.987, 4.178, 16.889], [6.57, 2.94, 15.865], [4.143, 2.247, 17.99], [7.064, 9.474, 18.143], [-0.054, 7.271, 23.631], [3.649, 5.554, 19.029], [5.2, 0.274, 23.628], [9.012, 7.269, 22.103], [5.193, 3.774, 23.635], [0.941, 9.365, 16.864], [3.766, 0.276, 22.102], [2.385, 7.271, 23.573], [6.344, 5.523, 23.206], [4.881, 2.027, 21.813], [5.82, 3.373, 17.924], [4.874, 5.526, 21.82], [8.843, 8.98, 19.038], [2.355, 9.021, 21.618], [2.436, 8.843, 19.543], [0.526, 2.487, 16.648], [9.055, 3.679, 14.283], [1.097, 9.018, 23.198], [5.633, 0.204, 16.211], [7.607, 9.021, 21.619], [2.792, 2.013, 19.381], [-0.057, 3.77, 23.632], [9.017, 0.27, 22.101], [6.347, 9.023, 23.2], [9.083, 0.257, 19.933], [5.132, 7.65, 16.671], [1.093, 5.518, 23.202], [8.674, 7.172, 19.78], [2.84, 4.273, 14.754], [1.003, 2.895, 14.478], [4.625, 5.118, 17.215], [3.671, 4.503, 12.726], [3.802, 5.956, 14.999], [0.787, 5.7, 16.714], [7.635, 5.384, 19.577], [0.974, 0.568, 15.889], [7.848, 0.131, 16.607], [0.562, 6.936, 10.205], [8.254, 6.19, 11.478], [7.462, 0.218, 14.396], [6.453, 5.744, 15.305], [3.509, 2.254, 12.268], [7.524, 4.642, 17.686], [1.404, 9.982, 12.567], [9.16, 1.622, 17.168], [5.074, 9.36, 17.512], [1.324, 1.124, 13.609]]}, "run_times": ["melt and quench of 2 cells with the learned potential PET-MAD, 64 runs (162 atoms): 2,800 to 8,957 s each on 4 vCPUs (AMD EPYC, Intel Xeon).", "r²SCAN relaxation, 122 runs (162 atoms): 133 to 1,452 s each on 16 vCPUs (AMD EPYC, Intel Xeon).", "HSE06 single point, 2 runs (162 atoms): 422 to 810 s each on 16 vCPUs (AMD EPYC, Intel Xeon)."]}